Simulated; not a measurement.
{"formula": "RbCaPS4", "space_group": "P2_1/m", "property": "orbital make-up of the electronic states", "method": {"name": "r²SCAN+rVV10, with Löwdin's projections of the states", "program": "our DFT code", "known_error": "In our tests on 61 crystals, our DFT code and VASP agreed within 0.05 eV on a centre and 1 point on a share nine times in ten, but another choice of orbitals often changes a share by 10 to 60% of itself, and typically moves a centre by 0.1 eV, or by 0.3 for an early metal's d and 0.7 for a metal's p."}, "notes": ["Our DFT code projects the states on free atoms' orbitals, made orthogonal by Löwdin's method, and our own script averages over energy, so counts and shares are approximate.", "A shell's centre is the mean energy of the middle 80% of its filled states, over all its element's atoms, and its marks are the means around their 10% and 90% points. Its count includes its share of the bonds, so a formally empty shell has one too.", "Energies are from the valence-band top, and states are counted down to −17 eV. A shell may have gaps between its marks, so its centre is a mean and needn't be a level. Weight in a distant band can pull a mark far out, and the centre too.", "The shares of the highest filled and the lowest empty state are means over any states that are degenerate with them. Those within 0.3 eV can differ, since a flatter band nearby can outweigh that state.", "The empty d shell of Ca is projected on for the shares, and not for the counts.", "The d shell of Ca is wide enough to take in part of the neighbours' states, so its weight in the filled states can be too high.", "These states are calculated without spin–orbit coupling, which would split Rb 4p.", "The remaining notes are on the crystal's structure and ground state.", "The gap in r²SCAN+rVV10 is typically 20 to 30% too narrow, by our tests."], "caution": "Some of these results are doubtful; see the notes after them.", "values": {"filled_shells": {"Rb 4p": {"electrons_per_atom": 6.0, "centre_eV": -10.04, "lower_mark_eV": -10.1, "upper_mark_eV": -10.0}, "P 3p": {"electrons_per_atom": 2.8, "centre_eV": null, "lower_mark_eV": null, "upper_mark_eV": -4.3}, "S 3p": {"electrons_per_atom": 4.8, "centre_eV": -1.93, "lower_mark_eV": -5.2, "upper_mark_eV": -0.4}}, "shares_within_0.3_eV_of_the_valence_band_top_percent": {"S 3p": 95, "Ca 3d": 3, "the rest": 2}, "shares_within_0.3_eV_of_the_conduction_band_bottom_percent": {"S 3p": 39, "Ca 3d": 15, "P 3p": 2, "the rest": 44}, "shares_of_the_highest_filled_state_percent": {"S 3p": 98, "Ca 3d": 1, "the rest": 1}, "shares_of_the_lowest_empty_state_percent": {"S 3p": 41, "Ca 3d": 12, "P 3p": 1, "the rest": 47}}, "structure": {"cell": {"a": 6.402, "b": 6.63, "c": 8.823, "beta": 108.35}, "sites": [["Rb", "2e", 0.2222, 0.25, 0.4311], ["Ca", "2e", 0.2673, 0.25, 0.9528], ["P", "2e", 0.703, 0.25, 0.821], ["S", "2e", 0.8904, 0.25, 0.0556], ["S", "2e", 0.8928, 0.25, 0.674], ["S", "4f", 0.5014, 0.5044, 0.2204]], "relaxed_in": "r²SCAN+rVV10", "starting_structure": "a calculated one from the Alexandria database"}, "ground_state": {"method": "r²SCAN+rVV10", "program": "our DFT code", "energy_above_hull_meV_per_atom": 0, "magnetic_order": "none"}, "notes_on_the_results": {"notes": ["Part of P 3p lies far down, among the s bands, which pull its lower mark down to −12.5 eV, and can pull its centre too, which comes out at −7.49 eV, so neither is given as a value.", "The highest energy at which Rb 4p holds most of the states is −9.91 eV, and the next band begins 1.80 eV above that.", "The rest of the states lies in shells that aren't named, such as most elements' outer s, or in no orbital, as between the atoms. At the conduction-band bottom it is so large that the named shells are a poor description. Most metals' empty p shells aren't projected on, so their neighbours' counts and shares take in part of that weight."]}, "run_times": {"this_property": ["Our DFT code, r²SCAN+rVV10 single point with density of states, 2 runs (14 atoms, 48 k-points, 567-point k-mesh for the density of states): 18 to 23 s each on 16 vCPUs (AMD EPYC).", "Of these, the runs added for the analysis of the shells (methods run: r²SCAN+rVV10) used 4.8 vCPU-minutes.", "Of these, the runs added for the analysis of the band edges (methods run: r²SCAN+rVV10) used 6.1 vCPU-minutes.", "A calculation may also rest on runs that weren't added for it."]}}